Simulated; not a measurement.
{"formula": "LaMoO4F", "space_group": "C2/m", "property": "elastic stiffness", "method": {"name": "r²SCAN, from the stresses under strains of about 1% with the atoms relaxed, at 0 K", "program": "dft", "known_error": "In our tests of r²SCAN on semiconductors and insulators without moments, the bulk modulus was typically 6% from the measured one (167 crystals), and the shear modulus 4%, mostly too high (57)."}, "notes": ["The constants are the independent ones, in Voigt's notation, with x along a and y in the plane of a and b.", "The first three moduli are a polycrystal's, as Hill's means of Reuss's and Voigt's bounds, and they give the sound speeds and the Debye temperature. The hydrostatic bulk modulus is a single crystal's, in the limit of zero pressure. The minimum conductivity is Cahill's estimate of what vibrations alone would carry in the same solid fully disordered, at high temperature, and isn't the crystal's.", "An elastically stable crystal can still have unstable vibrations.", "The remaining notes are on the crystal's structure and ground state.", "In a wide-gap oxide of Ti, V, Nb, Ta, Mo or W, the gap in r²SCAN is typically 0 to 15% below the measured edge of absorption, by our tests."], "caution": "Some of these results are doubtful; see the notes after them.", "values": {"bulk_modulus_GPa": 63.1, "shear_modulus_GPa": 16.4, "young_modulus_GPa": 45.3, "poisson_ratio": 0.38, "elastically_stable": true, "elastic_constants_GPa": {"C11": 94.3, "C12": 29.3, "C13": 61.0, "C22": 133, "C23": 26.8, "C33": 112, "C44": 8.9, "C55": 22.6, "C66": 4.4, "C15": 12.7, "C25": -2.6, "C35": 1.5, "C46": -0.1}, "density_g_per_cm3": 4.05, "hydrostatic_bulk_modulus_GPa": 62.4, "bulk_modulus_bounds_GPa": [62.4, 63.8], "shear_modulus_bounds_GPa": [10.8, 22.0], "universal_anisotropy_index": 5.2, "bulk_over_shear_modulus": 3.84, "young_moduli_along_x_y_z_GPa": [52.7, 122, 70.1], "linear_compressibilities_along_x_y_z_per_TPa": [6.92, 5.1, 3.99], "longitudinal_sound_speed_km_per_s": 4.58, "transverse_sound_speed_km_per_s": 2.01, "mean_sound_speed_km_per_s": 2.27, "debye_temperature_K": 255, "minimum_lattice_thermal_conductivity_W_per_m_K": 0.68}, "structure": {"cell": {"a": 9.975, "b": 7.667, "c": 7.151, "beta": 107.74}, "sites": [["La", "4i", 0.2054, 0, 0.1101], ["Mo", "4i", 0.3501, 0, 0.7249], ["O", "4i", 0.2674, 0, 0.4719], ["O", "4i", 0.4671, 0, 0.2251], ["O", "8j", 0.2033, 0.3195, 0.157], ["F", "4i", 0.013, 0, 0.8248]], "relaxed_in": "r²SCAN", "starting_structure": "a calculated one from the Alexandria database"}, "ground_state": {"method": "r²SCAN", "program": "dft", "energy_above_hull_meV_per_atom": 29, "magnetic_order": "none"}, "notes_on_the_results": {"notes": ["The crystal is so anisotropic that its polycrystal's shear modulus, and what follows from that, is only a rough guide.", "The remaining notes are on the crystal's structure and ground state.", "Another structure of this formula, one built by analogy with a form of SmMoO₄F, in space group P2_1/c, lies 19 meV per atom below the crystal."]}, "run_times": {"this_property": ["r²SCAN relaxation in a fixed cell for the elastic constants, 9 runs (14 atoms, 75 k-points): from 11 s (5 steps) to 26 s (6 steps) on 16 vCPUs (AMD EPYC), summing to 2.7 min."]}}